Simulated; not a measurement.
{"formula": "Sc2GaF9", "space_group": "P-3m1", "property": "Bader charges", "method": {"name": "r²SCAN, with Bader's analysis of the density", "program": "our DFT code", "known_error": "In our tests on over 100 crystals, our DFT code's and VASP's mean charges of an element differed by 0.01 e in the median, and by about 0.3 e at most, in perchlorates, where our DFT code's match a calculation with all the electrons."}, "notes": ["A Bader charge is not an oxidation state: in a salt it's usually smaller, and in an alloy it also counts how the atoms share the space.", "Our own script averages the atoms' charges, and gives any maximum of the density on a bond between two like atoms of a non-metal or metalloid to those atoms.", "The remaining notes are on the crystal's structure and ground state.", "The gap of a halide in r²SCAN is typically 25 to 35% too narrow, by our tests."], "values": {"mean_charges_e": {"Sc": 2.29, "Ga": 2.25, "F": -0.76}, "mean_basin_volumes_Å3": {"Sc": 8.1, "Ga": 6.4, "F": 16.0}}, "structure": {"cell": {"a": 5.568, "c": 6.831}, "sites": [["Sc", "2d", "1/3", "2/3", 0.3244], ["Ga", "1a", 0, 0, 0], ["F", "3f", 0.5, 0, 0.5], ["F", "6i", 0.1603, 0.8397, 0.1582]], "relaxed_in": "r²SCAN", "starting_structure": "a calculated one, made by putting other elements into a structure from the Materials Project or the Crystallography Open Database and relaxing it with the learned potential PET-OMat"}, "ground_state": {"method": "r²SCAN", "program": "our DFT code", "energy_above_hull_meV_per_atom": 5, "magnetic_order": "none"}, "notes_on_the_results": {"notes": ["The basins leave out 9% of the cell, where the density is under 0.001 electrons per bohr³."]}, "run_times": {"this_property": ["Our DFT code, r²SCAN single point with Bader charges (12 atoms, 288 k-points): 13 s on 4 vCPUs (AMD EPYC)."]}}